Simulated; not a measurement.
{"step": "Al(CH3)ClF* → AlClF* + CH3*", "face": "RhAl(110)", "about": "Part of a network of reactions for the thermal atomic layer deposition of RhAl on itself. The slab was cut from the crystal at rev-vdW-DF2's lattice (a = 2.990 Å), and is 6.4 Å thick, with its lowest 50% of atoms held and Al and Rh outermost. In rev-vdW-DF2 it had the lowest surface energy of 8 endings of 5 low-index faces that aren't polar, each in its smallest cell, at chemical potentials midway between those of the film's equilibria with its two neighbouring solids. In rev-vdW-DF2's tests of this slab with Cl, CO and an adatom, a finer k-mesh than the energies' moved an energy of adsorption by up to 0.04 eV (2.3%), a wider cell (where the site was the same) by 0.009 eV (0.5%), and more held layers by 0.06 eV (3.7%), where the percentages are of those energies' mean size.", "method": "Plane-wave PAW DFT in our DFT code. rev-vdW-DF2 made the structures and vibrations, from starts that learned potentials proposed, and r²SCAN+rVV10, optB88-vdW and RPBE are single points on those structures. optB88-vdW is close kin to rev-vdW-DF2, so their agreement shows little, and RPBE has no dispersion, so it binds large fragments too weakly. A star marks what is adsorbed. Each fragment is alone in its cell on a clean face, where a film that grows is crowded and rough. Energies are electronic, with no zero-point energy unless they say so. The slab is Al32Rh32, with its lowest 32 atoms held, in a cell of 1.01 nm² by 25 Å, with a dipole correction. Its k-mesh is 2×2 shifted for structures and 3×3 for energies, which are extrapolated from a Gaussian smearing of 0.2 eV. Each energy had a search for lower electronic states. rev-vdW-DF2's also tested for a magnet, and the other methods have spin only where it found one. Wavenumbers are with the slab held still, so by the reduced mass the stretch of a bond to one of its atoms is too low, by up to about half where that atom is much the lighter. Reactants and products are each at their lowest found, and apart, from runs that aren't among those timed here. Free molecules and solids were relaxed in rev-vdW-DF2 too, in cells and meshes of their own, and each method has one cutoff for them and the slab. Atoms count as bonded within 1.22 times the sum of their covalent radii plus 0.1 Å, and hollows of different stacking aren't told apart.", "search": "The learned potential PET-MAD began 18 scans and 40 guesses with the bonds half made, and refined the lowest, which it also tried at 24 other places. Another learned potential climbed from 32 copies of the lowest tops. DFT tried 3 of the lowest paths, and a lower one may exist. Moves between sites and conformers are taken to be faster than the step. One calculator jumped between all these structures, which is the likely cause of any warning on its trajectory's energy.", "known_errors": ["Against 15 barriers of small molecules on Ru, Rh, Ir and NiAl, derived from measurements (three are those of functionals that match molecular beams, one of them RPBE), the mean absolute error was 0.41 eV (46% of the mean size) in rev-vdW-DF2, 0.50 (55%) in r²SCAN+rVV10, 0.35 (39%) in optB88-vdW and 0.16 (18%) in RPBE. On average rev-vdW-DF2 put the 7 from the gas 0.56 eV (77%) too low, the 5 splittings on the surface 0.29 eV (31%) too low and the 3 recombinations 0.28 eV (22%) too high. In rev-vdW-DF2, 29 differences between them of over 0.2 eV (0.87 on average) were 58% off, and 86% had the right sign. So rev-vdW-DF2 missed our pass mark (0.2 eV and 25%, with differences under 50% off and 85% right in sign). RPBE met it. Trends between faces are barely tested. No measured case had a halogen, a precursor or a large ligand, or was on Mo or a silicide.", "In all 26 whole reactions that were checked against tabulated enthalpies (of metal halides, carbonyls and RuO₄), all four methods put the way from the gaseous precursor to the film too far uphill, by a mean 1.6 to 1.9 eV a molecule (47% to 57% of the mean size). Their spread doesn't show this error, and how it's shared among the steps is unknown.", "A random 162 steps were searched again on PET-MAD alone, about three times as hard and from another seed. In rev-vdW-DF2 its top was over 0.1 eV lower (about 14% of a typical barrier) in 24, and that much higher in 11. Only 10 of the lower ones were converged saddles that lead to the products, and those were at most 0.5 eV lower.", "As a test of the program alone, VASP made r²SCAN+rVV10 single points on the same structures for 1099 steps of smaller fragments without spin. Its barriers differed from our DFT code's by a mean 0.004 eV (0.6% of their mean size), and by at most 0.03."], "outcome": "The top is a saddle that was converged on DFT's forces, with a negative curvature along its mode. DFT relaxations from its two sides gave the structures before and after it. Those could stop at 0.05 eV/Å, so either may be a shelf and no true minimum.", "top_above_the_reactants_eV": {"rev-vdW-DF2": 0.28, "r²SCAN+rVV10": 0.25, "optB88-vdW": 0.34, "RPBE": 0.34, "range": "0.09 eV, 30% of their mean size (0.09 eV without RPBE)"}, "top_above_the_free_molecule_eV": {"rev-vdW-DF2": -1.62, "r²SCAN+rVV10": -1.9, "optB88-vdW": -1.58, "RPBE": -0.65, "range": "1.25 eV, 87% of their mean size (0.32 eV without RPBE)", "signs": "agree"}, "reaction_energy_eV": {"rev-vdW-DF2": 0.08, "r²SCAN+rVV10": 0.02, "optB88-vdW": 0.18, "RPBE": 0.14, "range": "0.16 eV, 152% of their mean size (0.16 eV without RPBE)", "signs": "too near zero to tell"}, "rates": {"about": "By transition-state theory, at kT/h over the highest in free energy of the top and the two sides, with no tunnelling, diffusion or count of equivalent paths. Where two fragments meet, a constant is per site, and is to be multiplied by both coverages. The adsorbate's atoms vibrate harmonically on a rigid slab, with imaginary modes and those under 50 cm⁻¹ raised to that, which understates the entropy of what is loosely bound.", "°C": [200, 300, 400], "forward": {"rev-vdW-DF2_zero_point_change_to_the_top_eV": -0.01, "rev-vdW-DF2_prefactor_over_the_top_at_300_°C_per_s": "9.7e+11", "log10_rate_constant_per_s": {"rev-vdW-DF2": [9.2, 9.6, 10.0], "r²SCAN+rVV10": [9.4, 9.9, 10.2], "optB88-vdW": [8.4, 9.1, 9.5], "RPBE": [8.5, 9.1, 9.5], "range": [1.0, 0.8, 0.7], "range_without_RPBE": [1.0, 0.8, 0.7]}}, "backward": {"rev-vdW-DF2_zero_point_change_to_the_top_eV": 0.02, "rev-vdW-DF2_prefactor_over_the_top_at_300_°C_per_s": "2.1e+12", "log10_rate_constant_per_s": {"rev-vdW-DF2": [10.0, 10.4, 10.7], "r²SCAN+rVV10": [9.6, 10.0, 10.4], "optB88-vdW": [10.3, 10.6, 10.9], "RPBE": [9.9, 10.3, 10.6], "range": [0.7, 0.6, 0.5], "range_without_RPBE": [0.7, 0.6, 0.5]}}, "from_the_gas": {"about": "Of an ideal gas that is trapped at every collision, and then either leaves or takes this step, on 15 sites a nm².", "collisions_per_site_and_s_at_10_Pa": [8200.0, 7500.0, 6900.0], "log10_chance_per_collision": {"rev-vdW-DF2": [0.0, 0.0, 0.0], "r²SCAN+rVV10": [0.0, 0.0, 0.0], "optB88-vdW": [0.0, 0.0, 0.0], "RPBE": [-0.1, -0.6, -1.2], "range": [0.1, 0.6, 1.2], "range_without_RPBE": [0.0, 0.0, 0.0]}}}, "in_rev-vdW-DF2": {"apart": {"Al(CH3)ClF*": "Al to 1 Al and 1 Rh; Cl to 1 Rh; F to 1 Al", "AlClF*": "Al to 2 Al and 2 Rh; F to 1 Al", "CH3*": "C to 1 Al and 2 Rh"}, "along_the_path": {"before": {"eV_against_the_top_on_the_structures_mesh": -0.04, "parting_Al1–C2_Å": 2.2, "bonded": "Al to 2 Al and 2 Rh; C to 1 Rh; F to 1 Al"}, "top": {"eV_against_the_top_on_the_structures_mesh": 0.0, "parting_Al1–C2_Å": 2.61, "bonded": "Al to 2 Al and 2 Rh; C to 1 Rh; F to 1 Al"}, "after": {"eV_against_the_top_on_the_structures_mesh": -0.08, "parting_Al1–C2_Å": 3.54, "bonded": "Al to 2 Al and 2 Rh; C to 1 Al and 2 Rh; F to 1 Al"}}, "at_the_top": {"bonds_to_the_slab_Å": {"Al1–Rh(s)": [2.46, 2.56], "Al1–Al(s)": [2.73, 3.01], "C2–Rh(s)": [2.23], "F7–Al(s)": [1.94]}, "own_bonds_Å": {"C2–H3": 1.12, "C2–H4": 1.1, "C2–H5": 1.1, "Al1–Cl6": 2.11, "Al1–F7": 1.81}, "bader_charge_e": 0.08, "bader_charges_e": {"Al1": 2.12, "C2": -0.32, "H3": -0.0, "H4": 0.03, "H5": 0.02, "Cl6": -0.8, "F7": -0.95}, "work_function_eV": {"clean": 5.05, "with_it": 5.38}, "d_band_centre_of_the_bonded_atoms_when_clean_eV": -1.61, "largest_move_of_a_slab_atom_Å": 0.23, "wavenumbers_cm-1": "59i 55 95 100 134 165 187 217 251 294 374 498 561 654 716 1194 1386 1400 2754 2939 3014", "structure_Å": "Al1 0.00 0.00 1.91; C2 1.34 2.23 2.08; H3 2.05 3.09 2.01; H4 0.47 2.63 2.62; H5 1.87 1.51 2.73; Cl6 -0.92 0.32 3.79; F7 1.53 -0.94 2.10; Al(s) -1.80 1.43 -0.04; Al(s) 1.80 -1.11 0.18; Rh(s) -0.87 -1.00 -0.15; Rh(s) 0.86 1.50 0.03"}}, "notes": ["No barrier was sought between the gas and its adsorbed state."], "run_times": ["a search for a fragment's poses with the learned potential PET-MAD (71 atoms): 351 s on 16 vCPUs (AMD EPYC).", "a search for a step's saddles with the learned potential PET-MAD (71 atoms): 872 s on 16 vCPUs (Intel Xeon).", "rev-vdW-DF2 search for a saddle and its ends in our DFT code, with the learned potential PET-MAD choosing the steps, 2 runs (71 atoms): 264 to 4,908 s each on 16 vCPUs (AMD EPYC, Intel Xeon).", "rev-vdW-DF2 relaxation of a slab in our DFT code (64 atoms): 21 s on 16 vCPUs (AMD EPYC).", "rev-vdW-DF2 single point on a slab in our DFT code, with a search for lower electronic states, 3 runs (64 to 71 atoms): 12 to 165 s each on 16 vCPUs (AMD EPYC).", "r²SCAN+rVV10 single point on a slab in our DFT code, with a search for lower electronic states, 2 runs (64 to 71 atoms): 72 to 334 s each on 16 vCPUs (AMD EPYC, Intel Xeon).", "optB88-vdW single point on a slab in our DFT code, with a search for lower electronic states, 2 runs (64 to 71 atoms): 21 to 40 s each on 16 vCPUs (AMD EPYC).", "RPBE single point on a slab in our DFT code, with a search for lower electronic states, 2 runs (64 to 71 atoms): 18 to 44 s each on 16 vCPUs (AMD EPYC, Intel Xeon).", "searches for saddles and their ends with a learned potential, and not DFT (71 atoms): 35 s on one shared H100.", "rev-vdW-DF2 force constants of an adsorbate by finite differences in our DFT code, 2 runs (71 atoms): 258 to 403 s each on 16 vCPUs (Intel Xeon)."]}